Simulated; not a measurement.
{"formula": "Mg6Ir11B5", "space_group": "Pmm2", "property": "electric field gradients and quadrupole couplings", "method": {"name": "r²SCAN", "program": "dft", "known_error": "These runs use's own PAW data, which differ from the ground state's."}, "notes": ["The gradients are for atoms at rest. Vzz is the tensor's principal value of largest size. A coupling is the size of eQVzz/h, for the isotope's tabulated quadrupole moment Q (Stone, IAEA, INDC(NDS)-0833, 2021). A site's number counts its element's sites in the structure's order.", "Spin–orbit coupling is left out, which can move the gradients at and beside Ir. In our tests it moved some heavy elements' by next to nothing, and Bi's in Bi₂Se₃ by over half."], "caution": "Some of these results are doubtful; see the notes after them.", "structure": {"cell": {"a": 2.911, "b": 11.421, "c": 8.58}, "sites": [["Mg", "1a", 0, 0, 0], ["Mg", "1a", 0, 0, 0.3084], ["Mg", "1a", 0, 0, 0.6505], ["Mg", "1b", 0, 0.5, 0.1561], ["Mg", "2g", 0, 0.2994, 0.6513], ["Ir", "1d", 0.5, 0.5, 0.645], ["Ir", "2h", 0.5, 0.1463, 0.8276], ["Ir", "2h", 0.5, 0.1485, 0.4771], ["Ir", "2h", 0.5, 0.1915, 0.1542], ["Ir", "2h", 0.5, 0.3774, 0.9296], ["Ir", "2h", 0.5, 0.3822, 0.3817], ["B", "1b", 0, 0.5, 0.8243], ["B", "2g", 0, 0.2325, 0.9706], ["B", "2g", 0, 0.2474, 0.341]], "relaxed_in": "r²SCAN", "starting_structure": "a guess, made by putting other elements into another crystal's structure, and relaxing or resizing it with learned potentials"}, "values": {"sites": {"Mg1": {"Vzz_1e21_V_per_m2": -0.28, "asymmetry": 0.22, "isotope": "25Mg", "quadrupole_coupling_size_MHz": 1.34, "highest_NQR_line_MHz": 0.397}, "Mg2": {"Vzz_1e21_V_per_m2": -0.18, "asymmetry": 0.48, "isotope": "25Mg", "quadrupole_coupling_size_MHz": 0.866, "highest_NQR_line_MHz": 0.25}, "Mg3": {"Vzz_1e21_V_per_m2": 0.08, "asymmetry": 0.39, "isotope": "25Mg", "quadrupole_coupling_size_MHz": 0.403, "highest_NQR_line_MHz": 0.117}, "Mg4": {"Vzz_1e21_V_per_m2": 1.56, "asymmetry": 0.93, "isotope": "25Mg", "quadrupole_coupling_size_MHz": 7.52, "highest_NQR_line_MHz": 2.01}, "Mg5": {"Vzz_1e21_V_per_m2": -1.15, "asymmetry": 0.5, "isotope": "25Mg", "quadrupole_coupling_size_MHz": 5.53, "highest_NQR_line_MHz": 1.59}, "Ir1": {"Vzz_1e21_V_per_m2": -7.94, "asymmetry": 0.06, "Vzz_axis": "along c", "isotope": "191Ir", "quadrupole_coupling_size_MHz": 157, "highest_NQR_line_MHz": 78.4}, "Ir2": {"Vzz_1e21_V_per_m2": 12.6, "asymmetry": 0.81, "Vzz_axis": "at 70° to its shortest bond (to B)", "isotope": "191Ir", "quadrupole_coupling_size_MHz": 249, "highest_NQR_line_MHz": 137}, "Ir3": {"Vzz_1e21_V_per_m2": 13.5, "asymmetry": 0.68, "Vzz_axis": "at 68° to its shortest bond (to B)", "isotope": "191Ir", "quadrupole_coupling_size_MHz": 267, "highest_NQR_line_MHz": 143}, "Ir4": {"Vzz_1e21_V_per_m2": 12.1, "asymmetry": 0.19, "Vzz_axis": "along b", "isotope": "191Ir", "quadrupole_coupling_size_MHz": 240, "highest_NQR_line_MHz": 121}, "Ir5": {"Vzz_1e21_V_per_m2": 13.2, "asymmetry": 0.23, "Vzz_axis": "along c", "isotope": "191Ir", "quadrupole_coupling_size_MHz": 260, "highest_NQR_line_MHz": 131}, "Ir6": {"Vzz_1e21_V_per_m2": -15.0, "asymmetry": 0.87, "Vzz_axis": "along b", "isotope": "191Ir", "quadrupole_coupling_size_MHz": 296, "highest_NQR_line_MHz": 165}, "B1": {"Vzz_1e21_V_per_m2": 0.23, "asymmetry": 0.65, "isotope": "11B", "quadrupole_coupling_size_MHz": 0.229, "highest_NQR_line_MHz": 0.122}, "B2": {"Vzz_1e21_V_per_m2": 0.25, "asymmetry": 0.08, "isotope": "11B", "quadrupole_coupling_size_MHz": 0.241, "highest_NQR_line_MHz": 0.121}, "B3": {"Vzz_1e21_V_per_m2": 0.29, "asymmetry": 0.69, "isotope": "11B", "quadrupole_coupling_size_MHz": 0.284, "highest_NQR_line_MHz": 0.152}}}, "ground_state": {"method": "r²SCAN", "program": "dft", "energy_above_hull_meV_per_atom": 3, "magnetic_order": "none"}, "notes_on_the_results": {"notes": ["At Ir1, a coarser mesh of k-points changes the gradient by 19%.", "At Ir2, a coarser mesh of k-points changes the gradient by 14%.", "At Ir3, a coarser mesh of k-points changes the gradient by 15%.", "At Ir6, a coarser mesh of k-points changes the gradient by 11%.", "By Löwdin's projections in the DFT code, Ir3's d orbitals hold 8.31 electrons, and dxy + dx²−y² − (dxz + dyz)/2 − dz² is −0.20, with z along the axis of Vzz; Ir5's d orbitals hold 8.02 electrons, and dxy + dx²−y² − (dxz + dyz)/2 − dz² is −0.33, with z along the axis of Vzz; Ir6's d orbitals hold 8.08 electrons, and dxy + dx²−y² − (dxz + dyz)/2 − dz² is +0.20, with z along the axis of Vzz. These counts move charge from anions to cations, so they compare only between sites with like neighbours, and to about 0.03 electron. A positive imbalance makes Vzz more positive, but uneven p orbitals, which aren't counted, often outweigh it.", "The gradient at Ir1, Ir2, Ir3, Ir4, Ir5 and Ir6 is less sure than the known error says.", "At Mg1, Mg2, Mg3, Mg4, Mg5, B1, B2 and B3, a coarser mesh of k-points may change the gradient by up to a quarter, or by 0.04 × 10²¹ V/m² where it is small.", "Where the asymmetry is near 1, Vzz's sign and axis say little."]}, "run_times": {"this_property": ["r²SCAN single point with electric field gradients (22 atoms, 640 k-points): 4.0 min on 4 vCPUs (Intel Xeon).", "r²SCAN single point with electric field gradients on a coarser k-mesh as a check (22 atoms, 288 k-points): 2.6 min on 4 vCPUs (Intel Xeon).", "r²SCAN single point (22 atoms, 288 k-points): 57 s on 16 vCPUs (Intel Xeon).", "Together these used 42 vCPU-minutes."]}}